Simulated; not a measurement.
{"formula": "CoAs2O6", "space_group": "P-31m", "property": "band gap", "method": {"name": "HSE06, without phonons or spin–orbit coupling", "program": "dft", "known_error": "In our tests on 44 magnetic insulators of 3d metals, HSE06 missed the measured gap, mostly an edge of absorption, by 0.7 eV on average, and was usually too wide."}, "notes": ["Whether the gap is direct is judged in the zone of the magnetic cell, which is twice as large as the crystal's primitive cell and folds its bands.", "Excitations within a partly filled d shell can absorb light far below this gap.", "The remaining notes are on the crystal's structure and ground state.", "r²SCAN+U can choose the wrong magnetic order, or give one to a crystal that really has none."], "values": {"band_gap_eV": 4.07, "gap_type": "indirect, but nearly direct", "least_direct_gap_eV": 4.1, "sizes_of_the_largest_moments_within_atomic_spheres_μB": {"Co": 2.69}}, "measured": ["Measured: ordered moment 2.66 μB (for Co, low-temperature neutron powder diffraction)."], "structure": {"cell": {"a": 4.789, "c": 4.503}, "sites": [["Co", "1a", 0, 0, 0], ["As", "2d", "1/3", "2/3", 0.5], ["O", "6k", 0.3638, 0, 0.276]], "relaxed_in": "r²SCAN+U (U = 2.3 eV on Co)", "starting_structure": "a calculated one from the Materials Project"}, "ground_state": {"method": "r²SCAN+U", "program": "dft", "energy_above_hull_meV_per_atom": 0, "band_gap_eV": 3.16, "magnetic_order": "antiferromagnetic"}, "run_times": {"this_property": ["HSE06 single point with band energies (18 atoms, 32 k-points, bands at 1 k-point, spin-polarised): 39 s on 16 vCPUs (AMD EPYC)."]}}